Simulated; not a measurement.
{"formula": "ZnSnSbP", "space_group": "Cc", "property": "effective masses", "method": {"name": "r²SCAN+rVV10 without spin–orbit coupling or phonons, as the bare bands' conductivity masses, averaged over each edge's carriers at 300 K", "program": "The DFT code and BoltzTraP2 26.3.1", "known_error": "In our tests against HSE06 with spin–orbit coupling, r²SCAN's mean masses were 8% off for the electrons of 12 semiconductors and 13% off for the holes of nine, which were mostly too light."}, "notes": ["A carrier's mass is the harmonic mean over directions.", "The distance to the next band is the least at one k-point, among the states within 0.1 eV of the edge.", "Spin–orbit coupling on its heavy atoms can change the masses markedly.", "The remaining notes are on the crystal's structure and ground state.", "Without spin–orbit coupling, a narrow gap in r²SCAN+rVV10 of a compound of Sb, Te, Hg or Tl can be too wide as well as too narrow."], "values": {"electron_mass_mₑ": 0.099, "electron_masses_by_direction_mₑ": {"at 2° from c": 0.07, "along b": 0.096, "at 2° from the normal to the bc plane": 0.17}, "electron_density_of_states_mass_mₑ": 0.1, "effective_density_of_conduction_states_at_300_K_per_cm3": 8.2e+17, "conduction_bottom_at": "Γ", "distance_to_the_next_conduction_band_eV": 0.21, "hole_mass_mₑ": 0.22, "hole_masses_by_direction_mₑ": {"at 11° from c": 0.088, "along b": 0.57, "at 11° from the normal to the bc plane": 1.4}, "hole_density_of_states_mass_mₑ": 0.5, "effective_density_of_valence_states_at_300_K_per_cm3": 8.9e+18, "valence_top_at": "Γ", "distance_to_the_next_valence_band_eV": 0.08}, "structure": {"cell": {"a": 8.429, "b": 8.43, "c": 7.268, "beta": 125.34}, "sites": [["Zn", "4a", 0, 0.1494, 0], ["Sn", "4a", 0.0377, 0.3885, 0.5006], ["Sb", "4a", 0.1315, 0.1097, 0.7513], ["P", "4a", 0.1564, 0.3652, 0.2498]], "relaxed_in": "r²SCAN+rVV10", "starting_structure": "a calculated one from the Open Quantum Materials Database"}, "ground_state": {"method": "r²SCAN+rVV10", "program": "dft", "energy_above_hull_meV_per_atom": 24, "magnetic_order": "none"}, "run_times": {"this_property": ["r²SCAN+rVV10 single point with band energies, 5 runs (8 atoms, 120 k-points): from 9 s (bands at 72 k-points) to 41 s (bands at 320 k-points) on 16 vCPUs, summing to 2.3 min.", "r²SCAN+rVV10 single point with band energies (8 atoms, 120 k-points, bands at 31 k-points): 18 s on 4 vCPUs (AMD EPYC).", "BoltzTraP2, band interpolation and Boltzmann transport (8 atoms, 5 bands, 620 irreducible k-points): 32 s on 4 vCPUs (AMD EPYC).", "Together these used 40 vCPU-minutes."]}}